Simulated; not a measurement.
{"formula": "La2Cu2Ge", "space_group": "C2/m", "property": "relaxed structure and formation energy", "method": {"name": "r²SCAN", "program": "dft", "known_error": "On alloys and other crystals with few anions or none in our tests, it missed measured formation enthalpies by 0.05 eV per atom and volumes by 1.5% on average. Its competing phases and elements may have used any of our builds. Put on one zero, their energies agreed within 0.13 meV per atom in nine of ten, but about one magnetic run in fifty ended in another state."}, "notes": ["A learned potential took the relaxation's first steps, and DFT finished it. No distortion of lower symmetry was looked for, except any that an order of spins or orbitals brings, so the crystal may be unstable against one.", "In our tests the cohesive energies of 22 transition metals missed by 0.4 eV per atom on average, and a compound carries its elements' errors in proportion.", "The states at the Fermi level are averaged over about 0.1 eV.", "A label such as La1 counts that element's sites, in the structure's order.", "The formation energy is relative to double hcp La, fcc Cu and diamond Ge.", "Our list of phases has no other structure of this formula, so none was compared."], "structure": {"cell": {"a": 10.96, "b": 4.257, "c": 11.332, "beta": 116.75}, "sites": [["La", "4i", 0.0965, 0, 0.3933], ["La", "4i", 0.3085, 0, 0.8656], ["Cu", "4i", 0.041, 0, 0.9137], ["Cu", "4i", 0.3908, 0, 0.3888], ["Ge", "4i", 0.4165, 0, 0.1766]], "relaxed_in": "r²SCAN", "before_relaxation": {"source": "a calculated one from the Alexandria database", "space_group": "C2/m", "cell": {"a": 10.915, "b": 4.312, "c": 11.345, "beta": 117.78}, "sites": [["La", "4i", 0.093, 0, 0.3918], ["La", "4i", 0.3104, 0, 0.8615], ["Cu", "4i", 0.0489, 0, 0.9186], ["Cu", "4i", 0.3865, 0, 0.3883], ["Ge", "4i", 0.4089, 0, 0.1728]]}}, "values": {"formation_energy_eV_per_atom": -0.455, "energy_above_hull_meV_per_atom": 90, "cohesive_energy_eV_per_atom": 4.36, "band_gap_eV": 0.0, "states_at_fermi_level_per_eV_per_atom": 0.56, "unenhanced_sommerfeld_coefficient_mJ_per_K2_per_mol_of_atoms": 1.32, "density_g_per_cm3": 6.72, "volume_Å3_per_atom": 23.61, "magnetic_order": "antiferromagnetic", "kind_of_order_is_decided_in_this_method": true, "net_moment_μB_per_formula_unit": 0.0, "dimensions_of_bonding": 3, "is_polar": false, "nearest_neighbours_Å": {"Cu–Cu": 2.49, "Cu–Ge": 2.49, "La–Cu": 3.08, "La–Ge": 3.13}, "neighbours": {"La1": "6 Cu at 3.08 to 3.25 Å, 2 Ge at 3.18 Å and 3 La (2 at 3.79 and 1 at 3.86 Å)", "La2": "4 Ge (2 at 3.13, 1 at 3.17 and 1 at 3.26 Å), 7 Cu at 3.13 to 3.46 Å and 1 La at 3.92 Å", "Cu1": "1 Cu at 2.49 Å, 2 Ge at 2.49 Å and 6 La at 3.11 to 3.21 Å", "Cu2": "1 Ge at 2.54 Å, 1 Cu at 2.58 Å (Ge–Cu–Cu 118°) and 7 La at 3.08 to 3.46 Å", "Ge": "3 Cu (2 at 2.49 and 1 at 2.54 Å) and 6 La at 3.13 to 3.26 Å"}, "lowest_mixture_of_other_formulas": [{"formula": "LaCu2", "space_group": "P6/mmm", "share_of_atoms": 0.48, "formation_energy_eV_per_atom": -0.195, "structure_is_from": "the Materials Project"}, {"formula": "La4Ge3", "space_group": "I-43d", "share_of_atoms": 0.28, "formation_energy_eV_per_atom": -0.974, "structure_is_by_analogy": true}, {"formula": "LaCuGe", "space_group": "P6_3/mmc", "share_of_atoms": 0.24, "formation_energy_eV_per_atom": -0.743, "structure_is_by_analogy": true}], "energy_above_that_mixture_meV_per_atom": 90}, "notes_on_the_results": {"notes": ["The hull is built from a list of measured and predicted phases of these elements, in the same method. Most of those were relaxed by a learned potential and then loosely by DFT, which in a few left the potential's cell as it was. Unlike the crystal, the competing phases and elements weren't searched for opposed orders of spins that no one atom holds, which could lower some of them.", "Each spin is spread over several atoms or lies between them. The spin density's absolute value adds up to 0.38 μB per formula unit, and the moments within atomic spheres, without their signs, to 0.10. The state that counts as parallel spins has a net moment of 0.32 μB per formula unit. DFT often gives a metal weak moments that the real one lacks, so this one's may not be real."]}, "run_times": {"relaxation_and_ground_state": ["The learned potential PET-MAD, first guess at the structure, which DFT may not use (10 atoms): 23 s on 4 vCPUs (AMD EPYC).", "r²SCAN single point, 2 runs (10 atoms): 19 s (128 k-points, light settings) and 44 s (40 k-points, spin-polarised) on 4 vCPUs (Intel Xeon).", "r²SCAN single point, 10 runs: from 20 s (10 atoms, 128 k-points, spin-polarised, light settings) to 89 s (20 atoms, 64 k-points, spin-polarised, light settings) on 16 vCPUs, summing to 7.0 min.", "r²SCAN relaxation (10 atoms, 200 k-points, spin-polarised, 6 steps): 75 s on 16 vCPUs (Intel Xeon).", "r²SCAN single point, 21 runs (spin-polarised): from 31 s (10 atoms, 120 k-points, light settings) to 9.6 min (20 atoms, 225 k-points) on 4 vCPUs (Intel Xeon), summing to 58 min.", "r²SCAN single point, 3 runs (20 atoms, spin-polarised): from 3.0 min to 7.4 min (both of those: 576 k-points) on 16 vCPUs (Intel Xeon), summing to 16 min.", "r²SCAN single point with band energies (20 atoms, 256 k-points, bands at 168 k-points, spin-polarised): 5.7 min on 16 vCPUs (Intel Xeon).", "Together these used 12 vCPU-hours."]}}